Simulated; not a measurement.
{"subject": "Diffusion of Ru as an interstitial along the (11-22) twin boundary of TaN (WC type)", "series": ["Interstitials diffusing along the (11-22) twin boundary of TaN (WC type), in which the moving element changes", "Diffusion of Ru as an interstitial along grain boundaries of TaN (WC type), in which the boundary changes"], "method": "Plane-wave PAW r²SCAN, at a cutoff of 510 eV, with no spin–orbit coupling, zero-point energy, tunnelling or entropy. The periodic cell has 208 sites and one defect, 9.7 Å from its images. Its size is fixed, as are the atoms at its second boundary, 14.3 Å away. The perfect crystal's cell has 128 sites, and meshes that are about as dense. The perfect crystal's lowest form was also relaxed in r²SCAN in a cell of 432 sites. That changes its lowest energy by -0.20 eV in r²SCAN, and the segregation energies count from there. PBEsol and RPBE take r²SCAN's change. The perfect crystal's barriers are still the smaller cell's. A learned potential proposed the defect's forms and the hops between them, some of several atoms at once, within about 4.5 Å of the boundary. An optimiser of ours then relaxed on r²SCAN's forces the forms that might be lowest, and the forms and saddles of the lowest routes, aiming at 0.03 eV/Å, on 4 k-points and with a Gaussian smearing of 0.25 eV. Those runs had no spin. Hops in which atoms pass from site to site in a ring round the cell were left out. Each relaxed hop was traced from end to end, in steps that move no atom by more than about 1 Å, so a short one may have no points but its ends and its top. No frequencies were calculated. Each energy is a single point on 24 k-points, with a search for lower electronic states, extrapolated from a smearing of 0.15 eV. There the program solves a few k-points and interpolates to the rest, and the search's trials take a coarser mesh. The other methods are such single points on r²SCAN's deciding structures, on 24 k-points, scaled to their own volume of TaN: PBEsol (480 eV, lengths × 0.9954) and RPBE (480 eV, lengths × 1.0098). Lengths, charges and moments are r²SCAN's. A route is a chain of hops that carries Ru on without end, at least partly along the named direction, and its migration barrier is its highest point over that defect's lowest form. Each migration barrier counts from the lowest state in its own cell, so where the boundary binds the mover it can have a higher one than the crystal and still carry more.", "known_errors": "In random cases without a gap, a second search, twice as hard and on another potential, changed the easiest direction's value by 0.03 eV on average (2% of the mean value), and by over 0.1 eV in 4 of 32, and the other direction's by 0.02 eV on average (1% of the mean value), and by over 0.1 eV in 3 of 32. In tests, mostly of metals' grain boundaries, a new search in a cell of about twice the area changed the easiest direction's value by 0.15 eV on average (8% of the mean value), and by over 0.1 eV in 7 of 12, and the other direction's by 0.13 eV on average (6% of the mean value), and by over 0.1 eV in 3 of 11. One ordered boundary or interface at 0 K isn't a real one, which is more disordered and has many routes. ", "lab_check": "Too few measurements could be compared to pass or fail our migration barriers in conducting compounds. The mean error of r²SCAN was 1.56 eV for 3 loosely measured activation energies of guests in films of TiN (205% of their size, with all of ours too high). Such measurements disagree widely, and a film may have open gaps between its grains.", "clean_boundary": {"method": "r²SCAN", "crystal": "WC type", "disorientation_deg": 103.69, "energy_J_m2": 2.874, "excess_volume_A": 0.91, "work_of_separation_J_m2": 3.83, "roomiest_hole_radius_A": 2.39, "roomiest_hole_radius_in_the_bulk_A": 1.84, "repeat_in_coincidence_cells": 1, "found_by": "A search of 1,150 trials on interatomic potentials, ranked by the learned PET-MAD, varied the grains' slide, the boundary's number of atoms and its repeat, at the crystal's composition. r²SCAN relaxed the lowest candidates, and this is the lowest of those that ended soundly, or the simplest that ties with it."}, "doubts": ["Some of these results are doubtful; see the notes after them."], "in_the_perfect_crystal": [{"defect": "Ru as an interstitial", "searched": {"PET-MAD": {"starts": 31, "forms": 4, "paths": 116}, "r²SCAN": {"forms": 2, "paths": 7, "further_tops_looked_at": 3}}, "forms": [{"form": "A", "Ru": {"neighbours_A": {"N": [1.92, 2.01, 2.12], "Ta": [2.3, 2.3, 2.43, 2.43, 2.51, 2.51]}, "next_atom_beyond_those_A": 3.22, "Voronoi_volume_A3": 9.5, "Bader_charge_e": -0.64}, "over_the_lowest_form_eV": {"r²SCAN": 0.0}}, {"form": "B", "Ru": {"neighbours_A": {"N": [1.95], "Ta": [2.35, 2.39, 2.39, 2.43, 2.43, 2.46]}, "next_atom_beyond_those_A": 2.98, "Voronoi_volume_A3": 11.9, "Bader_charge_e": -0.79, "moment_muB": 0.13}, "antisites": ["Ru on N"], "atoms_between_sites": ["N"], "host_atoms_well_off_their_sites": 1, "over_the_lowest_form_eV": {"r²SCAN": 1.57}}], "main_hops": [{"hop": 1, "between_forms": ["A", "A"], "atoms_that_move_A": [["N", 1.03]], "N_at_the_top": {"neighbours_A": {"Ru": [1.95], "Ta": [1.98, 2.08]}, "next_atom_beyond_those_A": 2.34, "Voronoi_volume_A3": 10.1, "Bader_charge_e": -1.5}, "top_over_its_two_ends_eV": {"r²SCAN": [0.29, 0.29]}, "top_over_the_lowest_form_eV": {"r²SCAN": 0.29}}, {"hop": 2, "between_forms": ["B", "A"], "atoms_that_move_A": [["N", 1.83], ["Ru", 1.73]], "Ru_at_the_top": {"neighbours_A": {"N": [2.04, 2.13, 2.21], "Ta": [2.31, 2.32, 2.36, 2.36]}, "next_atom_beyond_those_A": 2.73, "Voronoi_volume_A3": 10.6, "Bader_charge_e": -0.69}, "top_over_its_two_ends_eV": {"r²SCAN": [0.53, 2.1]}, "top_over_the_lowest_form_eV": {"r²SCAN": 2.1}}], "lowest_route_in_any_direction": {"hops_in_a_repeat": 3, "repeat_A": 2.93, "highest_hop": 2, "migration_barrier_eV": {"r²SCAN": 2.1, "PBEsol": 2.0, "RPBE": 1.95}}}], "at_the_boundary": [{"defect": "Ru as an interstitial", "searched": {"PET-MAD": {"starts": 96, "forms": 43, "paths": 215}, "r²SCAN": {"forms": 8, "paths": 13, "further_tops_looked_at": 14}}, "forms": [{"form": "A", "Ru": {"height_A": 0.42, "neighbours_A": {"N": [2.03, 2.29], "Ta": [2.5, 2.55, 2.58, 2.61, 2.67]}, "next_atom_beyond_those_A": 2.91, "Voronoi_volume_A3": 14.9, "Bader_charge_e": -0.69, "moment_muB": -0.0}, "over_the_lowest_form_eV": {"r²SCAN": 0.0}}, {"form": "B", "Ru": {"height_A": 0.04, "neighbours_A": {"N": [2.22, 2.33, 2.68], "Ta": [2.48, 2.48, 2.49, 2.77, 2.77]}, "next_atom_beyond_those_A": 2.95, "Voronoi_volume_A3": 14.5, "Bader_charge_e": -0.58, "moment_muB": 0.07}, "over_the_lowest_form_eV": {"r²SCAN": 0.45}}, {"form": "C", "Ru": {"height_A": 0.31, "neighbours_A": {"N": [2.08, 2.25, 2.37], "Ta": [2.46, 2.62]}, "next_atom_beyond_those_A": 2.74, "Voronoi_volume_A3": 14.4, "Bader_charge_e": -0.35}, "atoms_between_sites": ["Ru", "Ta"], "host_atoms_well_off_their_sites": 1, "over_the_lowest_form_eV": {"r²SCAN": 0.6}}, {"form": "D", "Ru": {"height_A": 1.01, "neighbours_A": {"N": [2.1, 2.13, 2.17, 2.19]}, "next_atom_beyond_those_A": 2.52, "Voronoi_volume_A3": 12.6, "Bader_charge_e": 0.34}, "antisites": ["Ru on Ta"], "atoms_between_sites": ["Ta"], "host_atoms_well_off_their_sites": 1, "over_the_lowest_form_eV": {"r²SCAN": 2.27}}, {"form": "E", "Ru": {"height_A": 0.98, "neighbours_A": {"N": [2.12, 2.13, 2.19, 2.21]}, "next_atom_beyond_those_A": 2.48, "Voronoi_volume_A3": 12.5, "Bader_charge_e": 0.25}, "atoms_between_sites": ["Ru", "Ta"], "host_atoms_well_off_their_sites": 1, "over_the_lowest_form_eV": {"r²SCAN": 2.37}}], "main_hops": [{"hop": 1, "between_forms": ["A", "B"], "atoms_that_move_A": [["Ru", 0.97]], "Ru_at_the_top": {"height_A": 0.19, "neighbours_A": {"N": [2.08, 2.63, 2.78, 2.82], "Ta": [2.48, 2.49, 2.51, 2.65]}, "next_atom_beyond_those_A": 2.97, "Voronoi_volume_A3": 14.7, "Bader_charge_e": -0.63, "moment_muB": 0.0}, "top_over_its_two_ends_eV": {"r²SCAN": [0.65, 0.2]}, "top_over_the_lowest_form_eV": {"r²SCAN": 0.65}}, {"hop": 2, "between_forms": ["A", "B"], "atoms_that_move_A": [["Ru", 1.49]], "Ru_at_the_top": {"height_A": 0.24, "neighbours_A": {"N": [2.05, 2.5, 2.76], "Ta": [2.44, 2.47, 2.47, 2.69]}, "next_atom_beyond_those_A": 3.04, "Voronoi_volume_A3": 15.4, "Bader_charge_e": -0.57}, "top_over_its_two_ends_eV": {"r²SCAN": [0.9, 0.45]}, "top_over_the_lowest_form_eV": {"r²SCAN": 0.9}}, {"hop": 3, "between_forms": ["A", "C"], "atoms_that_move_A": [["Ta", 1.86], ["Ru", 1.46]], "Ru_at_the_top": {"height_A": 0.43, "neighbours_A": {"N": [2.0, 2.36], "Ta": [2.44, 2.49, 2.63, 2.68, 2.69]}, "next_atom_beyond_those_A": 2.91, "Voronoi_volume_A3": 14.5, "Bader_charge_e": -0.71, "moment_muB": 0.03}, "top_over_its_two_ends_eV": {"r²SCAN": [2.19, 1.59]}, "top_over_the_lowest_form_eV": {"r²SCAN": 2.19}}, {"hop": 4, "between_forms": ["D", "C"], "atoms_that_move_A": [["Ru", 2.16]], "Ru_at_the_top": {"height_A": 1.08, "neighbours_A": {"N": [2.13, 2.18, 2.21, 2.33, 2.58], "Ta": [2.51, 2.65]}, "next_atom_beyond_those_A": 2.81, "Voronoi_volume_A3": 12.8, "Bader_charge_e": 0.24, "moment_muB": 0.1}, "top_over_its_two_ends_eV": {"r²SCAN": [0.26, 1.94]}, "top_over_the_lowest_form_eV": {"r²SCAN": 2.53}}, {"hop": 5, "between_forms": ["E", "D"], "atoms_that_move_A": [["Ta", 1.29]], "Ta_at_the_top": {"height_A": 0.17, "neighbours_A": {"N": [2.1, 2.18]}, "next_atom_beyond_those_A": 2.47, "Voronoi_volume_A3": 15.7, "Bader_charge_e": 0.96, "moment_muB": 0.13}, "top_over_its_two_ends_eV": {"r²SCAN": [0.53, 0.63]}, "top_over_the_lowest_form_eV": {"r²SCAN": 2.9}}, {"hop": 6, "between_forms": ["E", "A"], "atoms_that_move_A": [["Ru", 2.3], ["Ta", 1.87]], "Ru_at_the_top": {"height_A": 0.72, "neighbours_A": {"N": [2.06, 2.09]}, "next_atom_beyond_those_A": 2.44, "Voronoi_volume_A3": 13.6, "Bader_charge_e": 0.0, "moment_muB": 0.34}, "top_over_its_two_ends_eV": {"r²SCAN": [0.71, 3.08]}, "top_over_the_lowest_form_eV": {"r²SCAN": 3.08}}], "lowest_route_along_[1-100]": {"hops_in_a_repeat": 4, "repeat_A": {"[1-100]": 5.09, "[11-2-3]": 0.0}, "highest_hop": 6, "migration_barrier_eV": {"r²SCAN": 3.08, "PBEsol": 2.96, "RPBE": 2.86}}, "lowest_route_along_[11-2-3]": {"hops_in_a_repeat": 4, "repeat_A": {"[1-100]": 0.0, "[11-2-3]": 4.12}, "highest_hop": 2, "migration_barrier_eV": {"r²SCAN": 0.9, "PBEsol": 0.83, "RPBE": 0.83}}}], "result": {"in the perfect crystal": {"migration_barrier_eV": {"r²SCAN": 2.1, "PBEsol": 2.0, "RPBE": 1.95}}, "along [1-100]": {"migration_barrier_eV": {"r²SCAN": 3.08, "PBEsol": 2.96, "RPBE": 2.86}}, "along [11-2-3]": {"migration_barrier_eV": {"r²SCAN": 0.9, "PBEsol": 0.83, "RPBE": 0.83}}, "segregation_energy_eV_negative_if_bound": {"r²SCAN": -10.99, "PBEsol": -10.85, "RPBE": -10.07}, "easiest_top_over_the_lowest_state_in_the_perfect_crystal_eV": {"r²SCAN": -10.09, "PBEsol": -10.02, "RPBE": -9.24}, "easiest_direction_less_the_perfect_crystal_eV": {"r²SCAN": -1.2, "PBEsol": -1.17, "RPBE": -1.12}, "agreement": "The methods agree on the sign. In r²SCAN, PBEsol and RPBE the migration barrier is lower along the boundary. They span 0.08 eV, or 7% of the largest.", "with_the_segregation_energy_counted": {"about": "That difference plus the segregation energy is the change in the activation energy of the flux that this defect carries, while it's dilute and in equilibrium with the perfect crystal. A strongly bound one soon fills its sites, and then gains less. Another defect may carry more.", "easiest_direction_less_the_perfect_crystal_eV": {"r²SCAN": -12.19, "PBEsol": -12.02, "RPBE": -11.19}, "agreement": "The methods agree on the sign. In r²SCAN, PBEsol and RPBE that flux has a lower activation energy along the boundary. They span 1.00 eV, or 8% of the largest."}, "log10_rates": {"about": "The common logarithm of (kT/h) exp(−E/kT), per second, with that migration barrier as E. The prefactor is assumed, and entropies and correlation are left out, so it may be off by a few powers of ten. It's for a defect that is already there.", "at_100_C": {"easiest direction": {"r²SCAN": 0.7, "PBEsol": 1.7, "RPBE": 1.7, "spread": 1.0}, "perfect crystal": {"r²SCAN": -15.5, "PBEsol": -14.1, "RPBE": -13.4, "spread": 2.1}}, "at_400_C": {"easiest direction": {"r²SCAN": 6.4, "PBEsol": 6.9, "RPBE": 6.9, "spread": 0.5}, "perfect crystal": {"r²SCAN": -2.6, "PBEsol": -1.8, "RPBE": -1.5, "spread": 1.1}}}}, "structures": {"of": "Ru as an interstitial, at the boundary, relaxed in r²SCAN", "cell_A": [[5.0862, 8.2328, 0.0], [-5.0862, 8.2328, 0.0], [0.0, 0.0, 28.5734]], "boundary_at_z_A": 14.29, "symbols": "Ta N Ta Ta N Ta Ta N Ta Ta N Ta Ta N Ta Ta N Ta Ta N Ta Ta N Ta N N Ta N Ta N Ta N Ta N Ta N Ta N Ta Ta N Ta N N Ta N Ta Ta N Ta N N Ta N Ta N Ta N Ta N Ta N Ta N Ta Ta N Ta N N N N Ta N Ta N Ta N Ta N Ta N Ta N Ta Ta N Ta N N Ta N Ta Ta N Ta N N Ta N Ta N Ta N Ta N Ta N Ta N Ta Ta N Ta N N N N Ta N Ta N Ta N Ta N Ta N Ta N Ta Ta N Ta N N Ta N Ta Ta N Ta N N Ta N Ta N Ta N Ta N Ta N Ta N Ta Ta N Ta N N N N Ta N Ta N Ta N Ta N Ta N Ta N Ta Ta N Ta N N Ta N Ta Ta N Ta N N Ta N Ta N Ta N Ta N Ta N Ta N Ta Ta N Ta N N Ru", "lowest_form_A": [[1.9, 0.88, 0.98], [2.83, 2.82, 1.04], [4.6, 1.99, 1.97], [0.49, 4.05, 26.61], [2.25, 0.76, 27.53], [3.19, 2.94, 27.6], [1.9, 5.0, 0.98], [2.83, 6.94, 1.04], [4.6, 6.11, 1.97], [0.49, 8.16, 26.61], [2.25, 4.88, 27.53], [3.19, 7.05, 27.6], [1.9, 9.11, 0.98], [2.83, 11.05, 1.04], [4.6, 10.22, 1.97], [0.49, 12.28, 26.61], [2.25, 8.99, 27.53], [3.19, 11.17, 27.6], [1.9, 13.23, 0.98], [2.83, 15.17, 1.04], [4.6, 14.34, 1.97], [0.49, 16.4, 26.61], [2.25, 13.11, 27.53], [3.19, 15.29, 27.6], [0.36, 3.99, 2.12], [2.88, 0.92, 3.0], [2.03, 2.99, 3.02], [0.33, 2.0, 4.04], [4.59, 4.07, 4.04], [2.89, 3.04, 5.08], [2.04, 0.99, 5.08], [0.35, 4.1, 6.1], [4.59, 2.04, 6.1], [2.89, 1.03, 7.12], [2.04, 3.09, 7.12], [0.35, 2.08, 8.15], [4.59, 0.02, 8.15], [2.9, 3.13, 9.17], [2.05, 1.07, 9.17], [4.6, 2.11, 10.2], [0.35, 0.06, 10.2], [2.04, 3.21, 11.22], [2.91, 1.14, 11.22], [0.4, 2.19, 12.14], [4.62, 0.06, 12.28], [2.85, 3.4, 13.24], [2.02, 1.26, 13.22], [3.16, 3.23, 15.27], [2.26, 1.27, 15.33], [0.47, 2.16, 16.31], [4.7, 0.1, 16.41], [2.2, 3.2, 17.31], [3.04, 1.11, 17.34], [4.74, 2.1, 18.35], [0.49, 0.05, 18.4], [2.19, 1.07, 19.4], [3.04, 3.13, 19.39], [4.73, 0.02, 20.42], [0.5, 2.08, 20.43], [2.19, 3.09, 21.45], [3.04, 1.03, 21.45], [4.74, 2.04, 22.47], [0.5, 4.1, 22.48], [2.2, 0.98, 23.5], [3.04, 3.05, 23.5], [0.5, 2.01, 24.53], [4.76, 4.06, 24.53], [3.06, 0.93, 25.55], [2.2, 2.98, 25.58], [4.72, 1.93, 26.46], [0.36, 8.1, 2.12], [2.88, 5.04, 3.0], [2.03, 7.11, 3.02], [0.33, 6.12, 4.04], [4.59, 8.18, 4.04], [2.89, 7.16, 5.08], [2.05, 5.11, 5.08], [0.35, 8.21, 6.1], [4.59, 6.16, 6.1], [2.89, 5.15, 7.12], [2.04, 7.2, 7.12], [0.35, 6.19, 8.15], [4.59, 4.14, 8.15], [2.9, 7.25, 9.18], [2.05, 5.19, 9.17], [4.6, 6.23, 10.21], [0.34, 4.17, 10.21], [2.03, 7.3, 11.22], [2.9, 5.26, 11.25], [0.36, 6.29, 12.13], [4.61, 4.18, 12.29], [2.73, 7.42, 13.2], [1.88, 5.32, 13.31], [3.13, 7.44, 15.22], [2.23, 5.41, 15.33], [0.48, 6.21, 16.27], [4.71, 4.24, 16.41], [2.17, 7.31, 17.32], [3.05, 5.25, 17.32], [4.75, 6.22, 18.37], [0.49, 4.17, 18.37], [2.19, 5.19, 19.39], [3.03, 7.24, 19.39], [4.73, 4.13, 20.42], [0.5, 6.19, 20.42], [2.19, 7.2, 21.45], [3.04, 5.14, 21.44], [4.74, 6.15, 22.48], [0.5, 8.21, 22.47], [2.2, 5.1, 23.5], [3.04, 7.16, 23.5], [0.5, 6.12, 24.53], [4.76, 8.17, 24.53], [3.06, 5.05, 25.55], [2.2, 7.1, 25.58], [4.72, 6.04, 26.46], [0.36, 12.22, 2.12], [2.88, 9.16, 3.0], [2.03, 11.22, 3.02], [0.33, 10.23, 4.04], [4.59, 12.3, 4.04], [2.89, 11.28, 5.08], [2.05, 9.22, 5.08], [0.35, 12.33, 6.1], [4.58, 10.27, 6.1], [2.89, 9.26, 7.13], [2.04, 11.32, 7.13], [0.35, 10.31, 8.15], [4.59, 8.25, 8.16], [2.89, 11.36, 9.18], [2.05, 9.3, 9.18], [4.6, 10.34, 10.22], [0.34, 8.29, 10.2], [2.04, 11.42, 11.25], [2.89, 9.37, 11.28], [0.37, 10.43, 12.14], [4.59, 8.27, 12.33], [2.85, 11.59, 13.24], [1.89, 9.42, 13.28], [3.17, 11.46, 15.27], [2.22, 9.5, 15.34], [0.47, 10.35, 16.26], [4.66, 8.36, 16.54], [2.18, 11.42, 17.31], [3.01, 9.37, 17.35], [4.74, 10.35, 18.38], [0.48, 8.28, 18.36], [2.18, 9.3, 19.4], [3.03, 11.36, 19.4], [4.73, 8.25, 20.43], [0.49, 10.3, 20.42], [2.19, 11.32, 21.45], [3.04, 9.26, 21.45], [4.74, 10.27, 22.48], [0.5, 12.33, 22.47], [2.2, 9.22, 23.5], [3.04, 11.28, 23.5], [0.5, 10.24, 24.53], [4.76, 12.29, 24.53], [3.06, 9.16, 25.55], [2.2, 11.21, 25.58], [4.72, 10.16, 26.46], [0.36, 16.34, 2.12], [2.88, 13.27, 3.0], [2.03, 15.34, 3.02], [0.33, 14.35, 4.04], [4.59, 16.42, 4.04], [2.89, 15.39, 5.08], [2.05, 13.34, 5.08], [0.35, 16.45, 6.1], [4.58, 14.39, 6.1], [2.89, 13.38, 7.13], [2.04, 15.44, 7.13], [0.35, 14.43, 8.15], [4.59, 12.36, 8.15], [2.89, 15.48, 9.18], [2.05, 13.42, 9.18], [4.59, 14.45, 10.2], [0.34, 12.41, 10.21], [2.04, 15.53, 11.23], [2.89, 13.48, 11.26], [0.37, 14.52, 12.14], [4.61, 12.41, 12.3], [2.92, 15.69, 13.19], [1.9, 13.54, 13.32], [3.15, 15.59, 15.25], [2.26, 13.59, 15.35], [0.51, 14.44, 16.31], [4.72, 12.47, 16.44], [2.18, 15.52, 17.34], [3.05, 13.46, 17.34], [4.74, 14.46, 18.36], [0.49, 12.39, 18.36], [2.19, 13.41, 19.4], [3.03, 15.47, 19.4], [4.74, 12.37, 20.42], [0.5, 14.42, 20.42], [2.19, 15.43, 21.45], [3.04, 13.38, 21.45], [4.74, 14.39, 22.48], [0.5, 16.45, 22.48], [2.2, 13.33, 23.5], [3.04, 15.4, 23.5], [0.5, 14.36, 24.53], [4.76, 16.41, 24.53], [3.06, 13.28, 25.55], [2.2, 15.33, 25.58], [4.72, 14.28, 26.46], [-4.65, 8.26, 14.7]], "top_of_the_easiest_route_A": [[1.9, 0.88, 0.98], [2.83, 2.82, 1.04], [4.6, 1.99, 1.97], [0.49, 4.05, 26.61], [2.25, 0.76, 27.53], [3.19, 2.94, 27.6], [1.9, 5.0, 0.98], [2.83, 6.94, 1.04], [4.6, 6.11, 1.97], [0.49, 8.16, 26.61], [2.25, 4.88, 27.53], [3.19, 7.05, 27.6], [1.9, 9.11, 0.98], [2.83, 11.05, 1.04], [4.6, 10.22, 1.97], [0.49, 12.28, 26.61], [2.25, 8.99, 27.53], [3.19, 11.17, 27.6], [1.9, 13.23, 0.98], [2.83, 15.17, 1.04], [4.6, 14.34, 1.97], [0.49, 16.4, 26.61], [2.25, 13.11, 27.53], [3.19, 15.29, 27.6], [0.36, 3.98, 2.12], [2.88, 0.92, 3.0], [2.03, 2.98, 3.02], [0.33, 1.99, 4.04], [4.59, 4.05, 4.04], [2.88, 3.03, 5.08], [2.04, 0.97, 5.08], [0.34, 4.08, 6.1], [4.58, 2.02, 6.1], [2.89, 1.0, 7.13], [2.04, 3.06, 7.13], [0.35, 2.05, 8.15], [4.58, -0.01, 8.15], [2.89, 3.1, 9.18], [2.05, 1.04, 9.18], [4.6, 2.07, 10.22], [0.35, 0.02, 10.19], [2.03, 3.16, 11.24], [2.91, 1.1, 11.23], [0.38, 2.14, 12.15], [4.61, 0.01, 12.3], [2.85, 3.34, 13.24], [2.03, 1.18, 13.26], [3.17, 3.27, 15.28], [2.27, 1.36, 15.37], [0.52, 2.28, 16.42], [4.71, 0.15, 16.41], [2.22, 3.24, 17.35], [3.06, 1.16, 17.35], [4.75, 2.15, 18.36], [0.51, 0.09, 18.36], [2.19, 1.1, 19.4], [3.05, 3.16, 19.4], [4.74, 0.05, 20.41], [0.5, 2.11, 20.43], [2.2, 3.11, 21.45], [3.05, 1.05, 21.44], [4.74, 2.06, 22.47], [0.5, 4.12, 22.48], [2.2, 1.0, 23.5], [3.04, 3.06, 23.5], [0.5, 2.02, 24.53], [4.76, 4.07, 24.53], [3.06, 0.94, 25.55], [2.2, 2.99, 25.57], [4.72, 1.93, 26.46], [0.36, 8.1, 2.12], [2.88, 5.03, 3.0], [2.03, 7.1, 3.02], [0.33, 6.11, 4.04], [4.59, 8.17, 4.04], [2.88, 7.14, 5.08], [2.04, 5.09, 5.08], [0.34, 8.19, 6.1], [4.58, 6.14, 6.1], [2.89, 5.12, 7.12], [2.04, 7.18, 7.12], [0.34, 6.16, 8.15], [4.58, 4.1, 8.15], [2.89, 7.21, 9.17], [2.04, 5.15, 9.17], [4.59, 6.18, 10.2], [0.33, 4.13, 10.21], [2.01, 7.24, 11.21], [2.88, 5.21, 11.25], [0.35, 6.25, 12.13], [4.61, 4.14, 12.3], [2.74, 7.34, 13.18], [1.89, 5.28, 13.3], [3.1, 7.34, 15.25], [2.23, 5.37, 15.33], [0.47, 6.26, 16.25], [4.72, 4.29, 16.41], [2.17, 7.33, 17.3], [3.05, 5.27, 17.33], [4.75, 6.26, 18.34], [0.49, 4.23, 18.39], [2.2, 5.23, 19.4], [3.04, 7.27, 19.38], [4.74, 4.16, 20.41], [0.5, 6.23, 20.42], [2.2, 7.23, 21.44], [3.05, 5.17, 21.44], [4.74, 6.17, 22.47], [0.5, 8.23, 22.47], [2.2, 5.12, 23.5], [3.04, 7.18, 23.5], [0.5, 6.14, 24.53], [4.76, 8.18, 24.53], [3.06, 5.06, 25.55], [2.2, 7.1, 25.57], [4.72, 6.05, 26.46], [0.36, 12.21, 2.12], [2.88, 9.15, 3.0], [2.03, 11.22, 3.02], [0.33, 10.22, 4.04], [4.59, 12.29, 4.04], [2.88, 11.26, 5.08], [2.04, 9.21, 5.08], [0.34, 12.31, 6.1], [4.58, 10.25, 6.1], [2.89, 9.24, 7.13], [2.04, 11.29, 7.13], [0.35, 10.28, 8.16], [4.59, 8.22, 8.15], [2.89, 11.33, 9.18], [2.05, 9.27, 9.18], [4.6, 10.3, 10.22], [0.33, 8.25, 10.21], [2.04, 11.37, 11.24], [2.89, 9.31, 11.26], [0.38, 10.37, 12.16], [4.56, 8.18, 12.25], [2.85, 11.56, 13.23], [1.94, 9.37, 13.3], [3.19, 11.46, 15.27], [2.19, 9.52, 15.35], [0.49, 10.4, 16.26], [4.68, 8.35, 16.42], [2.19, 11.45, 17.3], [3.03, 9.38, 17.33], [4.74, 10.39, 18.39], [0.49, 8.31, 18.35], [2.19, 9.33, 19.38], [3.04, 11.39, 19.39], [4.74, 8.28, 20.42], [0.5, 10.33, 20.41], [2.2, 11.34, 21.44], [3.04, 9.28, 21.44], [4.74, 10.29, 22.47], [0.5, 12.35, 22.47], [2.2, 9.23, 23.5], [3.04, 11.3, 23.5], [0.5, 10.25, 24.53], [4.76, 12.3, 24.53], [3.06, 9.17, 25.55], [2.2, 11.22, 25.57], [4.72, 10.16, 26.46], [0.36, 16.33, 2.12], [2.88, 13.27, 3.0], [2.03, 15.33, 3.02], [0.33, 14.34, 4.04], [4.59, 16.4, 4.04], [2.88, 15.38, 5.08], [2.04, 13.32, 5.08], [0.34, 16.42, 6.1], [4.58, 14.37, 6.1], [2.89, 13.35, 7.13], [2.04, 15.41, 7.13], [0.35, 14.4, 8.15], [4.58, 12.33, 8.15], [2.89, 15.44, 9.18], [2.05, 13.38, 9.18], [4.58, 14.42, 10.2], [0.34, 12.36, 10.22], [2.03, 15.49, 11.24], [2.89, 13.44, 11.26], [0.36, 14.47, 12.14], [4.59, 12.38, 12.29], [2.87, 15.65, 13.22], [1.92, 13.49, 13.3], [3.14, 15.63, 15.27], [2.24, 13.68, 15.32], [0.46, 14.52, 16.25], [4.71, 12.5, 16.44], [2.18, 15.58, 17.3], [3.04, 13.51, 17.31], [4.74, 14.5, 18.35], [0.5, 12.43, 18.35], [2.19, 13.45, 19.38], [3.04, 15.5, 19.39], [4.74, 12.4, 20.43], [0.5, 14.45, 20.41], [2.2, 15.46, 21.44], [3.04, 13.4, 21.44], [4.74, 14.41, 22.47], [0.5, 16.46, 22.47], [2.2, 13.35, 23.5], [3.04, 15.41, 23.5], [0.5, 14.37, 24.53], [4.76, 16.42, 24.53], [3.06, 13.29, 25.55], [2.2, 15.34, 25.57], [4.72, 14.28, 26.46], [-5.1, 9.01, 14.52]]}, "notes_on_the_results": {"doubts": ["For Ru as an interstitial, at the boundary: its route along [1-100] passes a form with an atom on another element's site, and such routes weren't sought systematically.", "For Ru as an interstitial, in the perfect crystal: its route in any direction passes a form with an atom on another element's site, and such routes weren't sought systematically."]}, "run_times": ["search for forms and paths on the learned potential PET-MAD (209 atoms): 6,337 s on 16 vCPUs (AMD EPYC).", "r²SCAN relaxations of forms, paths and saddles in the DFT code, 15 runs (209 atoms): 21 to 158 s each on one H100.", "force constants on the learned potential PET-MAD, from which DFT's optimiser starts, 12 runs (209 atoms): 60 to 178 s each on 8 vCPUs (AMD EPYC, Intel Xeon).", "search for forms and paths on the learned potential PET-MAD, 21 runs (129 to 209 atoms): 2 to 1,288 s each on 8 vCPUs (AMD EPYC, Intel Xeon).", "r²SCAN single point, with a search for lower electronic states, in the DFT code, 18 runs (129 to 433 atoms): 38 to 584 s each on one H100.", "PBEsol stresses of the perfect crystal, for its lattice, in the DFT code (2 atoms): 7 s on 16 vCPUs (AMD EPYC).", "PBEsol single point, with a search for lower electronic states, in the DFT code, 5 runs (129 to 209 atoms): 30 to 55 s each on one H100.", "RPBE stresses of the perfect crystal, for its lattice, in the DFT code (2 atoms): 10 s on 16 vCPUs (AMD EPYC).", "RPBE single point, with a search for lower electronic states, in the DFT code, 5 runs (129 to 209 atoms): 30 to 57 s each on one H100.", "r²SCAN single point, with a search for lower electronic states, in the DFT code, 2 runs (128 to 208 atoms): 491 to 5,314 s each on 16 vCPUs (AMD EPYC).", "PBEsol single point, with a search for lower electronic states, in the DFT code, 2 runs (128 to 208 atoms): 308 to 922 s each on 16 vCPUs (AMD EPYC).", "RPBE single point, with a search for lower electronic states, in the DFT code, 2 runs (128 to 208 atoms): 261 to 1,080 s each on 16 vCPUs (AMD EPYC).", "r²SCAN relaxations of forms, paths and saddles in the DFT code, 18 runs (129 atoms): 277 to 9,023 s each on 8 vCPUs (AMD EPYC 9755).", "r²SCAN relaxation (129 atoms): 410 s on 8 vCPUs (AMD EPYC 9755).", "r²SCAN relaxation (433 atoms): 55 s on one H100."]}